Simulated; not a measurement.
{"formula": "PbVO3Cl", "space_group": "Pnma", "property": "the gap and the moments in a hybrid functional", "method": {"name": "a hybrid functional, starting from the crystal as relaxed in r²SCAN+rVV10", "program": "dft", "settings": {"hybrid": "r2SCAN0"}, "run_in": "r²SCAN0", "as_run": ["The DFT code calculated the crystal as relaxed in r²SCAN+rVV10, with no atom moved, in r²SCAN0, which has 25% exact exchange at every range, with the rest of exchange and correlation from r²SCAN."], "in_general": "Bands and any moments are made self-consistent in the hybrid from the ground state's magnetic order, with atoms held and without spin–orbit coupling. The less a crystal screens, the more exact exchange it needs. In our tests against 125 nonmagnetic solids' measured gaps, HSE06 was mostly nearer where PBE0 gave under 5 eV, which averaged 0.5 too wide. PBE0 was nearer above. Beyond 6.5 eV both fell short. The DFT code gives the levels and the moments, and our own scripts find the band edges among them.", "caveats": ["Spin–orbit coupling, which is left out, may narrow this gap. In our tests on 186 insulators with lead, pooled over methods from PBE and r²SCAN to hybrids and G₀W₀, it took 0.3 eV off the gap in the median, and up to 1.4."]}, "notes": ["The DFT code calculated the crystal as relaxed in r²SCAN+rVV10, with no atom moved, in r²SCAN0, which has 25% exact exchange at every range, with the rest of exchange and correlation from r²SCAN."], "values": {"band_gap_by_r²SCAN0_in_eV": 4.11}, "structure": {"cell": {"a": 10.026, "b": 5.247, "c": 7.093}, "sites": [["Pb", "4c", 0.1743, 0.25, 0.1051], ["V", "4c", 0.0287, 0.25, 0.5684], ["O", "4c", 0.1404, 0.25, 0.7313], ["O", "8d", 0.0894, 0.0061, 0.3875], ["Cl", "4c", 0.3951, 0.25, 0.4461]], "relaxed_in": "r²SCAN+rVV10", "starting_structure": "a measured one from the Crystallography Open Database"}, "notes_on_the_results": {"notes": ["Band gap (r²SCAN0): 4.11 eV, indirect, from Γ to the zone-boundary point k = (0.5, 0, 0.5). The least direct gap is 4.25 eV, at Γ. Spin–orbit coupling, which is left out, may narrow this gap. In our tests on 186 insulators with lead, pooled over methods from PBE and r²SCAN to hybrids and G₀W₀, it took 0.3 eV off the gap in the median, and up to 1.4. r²SCAN+rVV10's own gap is 2.29 eV, and its least direct gap is 2.39 eV. Here k is in the reciprocal axes of the conventional cell."]}, "run_times": {"this_calculation": ["r²SCAN0 single point with band energies (24 atoms, 32 k-points, bands at 1 k-point): 38 s on 16 vCPUs (AMD EPYC)."]}}